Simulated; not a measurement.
{"formula": "InAlSb2", "space_group": "I-42d", "property": "band gap's change with temperature", "method": {"name": "the non-adiabatic theory of Allen, Heine and Cardona, with r²SCAN's electrons and harmonic phonons from displaced atoms in a supercell, and a learned potential's thermal expansion", "program": "VASP 6.6.1, with our DFT code for the Born charges, the electronic permittivity and the expansion's effect on the gap; UPET 0.3.1 for the learned potentials; phonopy 4.13.0 to test the phonons; and our own scripts for the force constants, the longest polar waves, Fröhlich's estimate and the expansion", "known_error": "In our tests on tetrahedral group IV, III–V and II–VI semiconductors, 12 slopes near 300 K were typically 12% off measurement, mostly too gentle, and 15 zero-point shifts 40% off (most against the values in Miglio et al., arXiv:2011.12765), mostly too large in size, but other crystals may err far more: in LiH the method missed nearly all of the gap's measured fall from 0 to 300 K."}, "notes": ["Each shift, and each change of the cell, is from the static crystal, whose atoms are at rest. A band edge's shift is positive upward in energy. The edges' wave vectors are the ground state's, and a real or warm crystal may order its valleys otherwise. Excitons, spin–orbit coupling and the phonons' anharmonicity are left out.", "The thermal expansion is by the quasi-harmonic approximation to first order, in the learned potential PET-OMAD, on a structure that the potential relaxed and DFT didn't. Its strains are put on the cell that is given, and DFT gives their effect on the gap.", "Such potentials' expansions are typically 10 to 20% off measurement, and sometimes far more, and they often err on which axis expands more.", "The phonons were calculated in one supercell, of 64 atoms and with one wave vector for its electrons, and interpolated to a mesh of 16×16×16, with a correction for longer polar waves.", "With Sb, spin–orbit coupling can change an edge and its shift.", "The vibrations are calculated without rVV10, in the cell that was relaxed with it.", "Fröhlich's binding, αħω, is what the field of the polar phonons alone would give a carrier at its band edge, and is only for comparison. Its mass is the square of the mean of √m over directions and over the edge's bands, a polar phonon's energy from the edge.", "The gap at 300 K is the ground state's gap without spin–orbit coupling plus the shift, so it has that gap's error.", "The remaining notes are on the crystal's structure and ground state.", "Without spin–orbit coupling, a narrow gap in r²SCAN+rVV10 of a compound of Sb, Te, Hg or Tl can be too wide as well as too narrow.", "With spin–orbit coupling a gap in r²SCAN+rVV10 is usually too narrow, so it needn't be nearer the real one than the gap without."], "structure": {"cell": {"a": 6.335, "c": 12.634}, "sites": [["In", "4a", 0, 0, 0], ["Al", "4b", 0, 0, 0.5], ["Sb", "8d", 0.271, 0.25, 0.125]], "relaxed_in": "r²SCAN+rVV10", "starting_structure": "a calculated one from the Alexandria database"}, "values": {"slope_at_300_K_meV_per_K": -0.39, "zero_point_shift_meV": -53, "shift_at_300_K_meV": -137, "change_from_0_to_300_K_meV": -84, "band_gap_at_300_K_in_r²SCAN+rVV10_eV": 0.96, "by_vibrations_at_a_fixed_lattice": {"slope_at_300_K_meV_per_K": -0.3, "zero_point_shift_meV": -29, "shift_at_300_K_meV": -100}, "by_thermal_expansion": {"slope_at_300_K_meV_per_K": -0.09, "zero_point_shift_meV": -24, "shift_at_300_K_meV": -37}, "valence_edge_at_a_fixed_lattice": {"at": "Γ", "slope_at_300_K_meV_per_K": 0.15, "zero_point_shift_meV": 17, "shift_at_300_K_meV": 52}, "conduction_edge_at_a_fixed_lattice": {"at": "Γ", "slope_at_300_K_meV_per_K": -0.15, "zero_point_shift_meV": -12, "shift_at_300_K_meV": -48}, "frohlich_coupling": {"hole": 0.15, "electron": 0.064}, "frohlich_binding_meV": {"hole": 4, "electron": 2}, "frohlich_mass_m_e": {"hole": 0.36, "electron": 0.067}, "mean_electronic_permittivity": 12.0, "mean_static_permittivity": 13.7, "mean_polar_phonon_meV": 26, "mean_phonon_meV": 20, "rms_displacement_along_one_axis_pm": {"Al": {"0 K": 5.5, "300 K": 10.9}, "In": {"0 K": 4.3, "300 K": 11.8}, "Sb": {"0 K": 4.0, "300 K": 10.5}}, "volume_change_in_a_learned_potential_percent": {"0 K": 0.32, "300 K": 0.42}, "axes_change_at_300_K_in_a_learned_potential_percent": {"a": 0.21, "c": 0.0}}, "ground_state": {"method": "r²SCAN+rVV10", "program": "our DFT code", "energy_above_hull_meV_per_atom": 0, "band_gap_eV": 1.09, "band_gap_with_spin_orbit_eV": 0.89, "magnetic_order": "none"}, "notes_on_the_results": {"notes": ["A second learned potential, PET-MAD, gives its own expansion, likewise of a structure that it relaxed, which moves the gap by −23 meV at 0 K and −38 meV at 300 K, with a slope of −0.097 meV/K.", "Halving that mesh moves the shifts at 0 and 300 K by 3 and 0 meV, and the slope by 0.01 meV/K.", "In VASP's runs for the vibrations, the gap between the wave vectors of the ground state's edges is 1.10 eV before any shift."]}, "run_times": {"this_property": ["Our DFT code, r²SCAN single point (8 atoms, 5×5×5 k-mesh): 9 s on 4 vCPUs (AMD EPYC).", "Our DFT code, r²SCAN DFPT permittivity and Born charges with their ground state (8 atoms, 5×5×5 k-mesh, further k-points of its own for the field's response): 32 s on 16 vCPUs (AMD EPYC).", "The learned potential PET-OMAD, relaxation, and quasi-harmonic phonons in supercells (8-atom unit cell): 2.2 min on 4 vCPUs (AMD EPYC).", "Our DFT code, r²SCAN+rVV10 single point, 7 runs (8 atoms, 147 k-points): 10 to 16 s each on 4 vCPUs (AMD EPYC), summing to 88 s.", "Our DFT code, r²SCAN+rVV10 single point with band energies, 10 runs (8 atoms, 36 k-points): from 9 s (bands at 12 k-points) to 19 s (bands at 31 k-points) on 4 vCPUs (AMD EPYC), summing to 2.2 min.", "The learned potential PET-MAD, relaxation, and quasi-harmonic phonons in supercells (8-atom unit cell): 2.7 min on 4 vCPUs (AMD EPYC)."]}}